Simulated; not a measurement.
{"material": "amorphous SiO₂/largely crystalline HfO₂ with an oxide layer of 50% Mg and 50% Sr", "family": "dipole layers between amorphous silica and largely crystalline hafnia", "design": {"dopant": "Mg", "codopant": "Sr", "share": 50}, "added_cations_1e14_per_cm2": {"Mg": 3.63, "Sr": 3.63}, "method": "Learned potentials made this structure. NEP89 quenched the two films, and PET-MAD relaxed them, and then, with every mass set to 25 u, melted the middle of the stack at 5000 K, held it at 3200 K for 4.5 ps, cooled it to 1400 K in 9 ps and then to 100 K, and relaxed it. r²SCAN at 500 eV (PAW, Γ point, dipole correction) then relaxed it for up to 12 steps, towards 0.12 eV/Å. Atoms tagged 0 stayed where the potentials put them, and those tagged 2 moved as one body. The undoped stacks' and crystalline oxides' values were calculated beforehand in the DFT code, with the same PAW files. A threshold shift is the vacuum step of a blank, which is the same stack with a layer of HfO₂, less this stack's.", "check_against_measurements": "This method missed its check: for six elements, differences between mean shifts were 0.32 V off, where 0.25 was allowed and predicting no change gives 0.44. That supports a large change's direction, and not its size. The other quantities are unchecked. Measured with Sr alone, in other stacks: the most negative of five caps of unknown dose (Kirsch et al., Applied Physics Letters, 2008), whose shifts were 0.25 to 0.6 V in size (Sivasubramani et al., VLSI Symposium 2007).", "limits": "There is no silicon channel, gate metal or fixed charge, and the layer was put at the interface by hand. The potentials have no explicit long-range electrostatics. PET-MAD's energies favour large dipoles more than r²SCAN's do, so it probably exaggerates differences between layers. The slab's free faces can set its gap. The melt's height is fixed by an assumed volume for each oxide, which the added thickness mostly repeats.", "note": "This is one small glass. Its step scatters from glass to glass by 0.6 to 1.2 V, depending on the layer, so only the mean of many is a prediction. A state's shares are as the DFT code divides it among the atoms, and another division would give other shares.", "zero_of_the_shifts": "The blank only adds HfO₂ to HfO₂, which should shift nothing, yet its vacuum step lies 0.26 ± 0.05 V from that of the stack with no layer, for an unknown cause. So the zero of these shifts is unsure by about that much, and those from the blank were mostly more negative than the measured ones.", "threshold_shift_of_all_cells_V": {"mean": -0.717, "standard_error": 0.08, "cells": 128, "mean_from_the_stack_with_no_layer": -0.452}, "r2SCAN": {"vacuum_step_hafnia_less_silica_eV": 0.31, "slab_gap_eV": 3.19, "highest_filled_state_shares": {"O": 0.93, "Si": 0.0, "Hf": 0.02, "Mg": 0.03, "Sr": 0.02}, "lowest_empty_state_shares": {"O": 0.61, "Si": 0.34, "Hf": 0.0, "Mg": 0.03, "Sr": 0.02}, "threshold_shift_V": -1.276, "largest_force_left_eV_per_angstrom": 0.104, "dopants": {"Mg": {"effective_coordination_number": 3.83, "oxygen_bond_angstrom": 2.0, "share_of_its_oxygens_on_Si": 0.36, "share_of_its_oxygens_on_Hf": 0.71}, "Sr": {"effective_coordination_number": 4.9, "oxygen_bond_angstrom": 2.502, "share_of_its_oxygens_on_Si": 0.61, "share_of_its_oxygens_on_Hf": 0.5}}, "Si_O_Si_bridges": 41, "oxygens_on_one_Si": 14, "O_O_bonds": 0}, "HSE06_on_that_structure": {"vacuum_step_hafnia_less_silica_eV": 0.223, "slab_gap_eV": 4.167}, "structure_from_the_learned_potentials": {"cell_angstrom": [10.5, 10.5, 29.0], "elements": "O Si Si Si O O O Si O O O O O O O Si O O Si Si O O Si O O Si O O Si O Si O Si O Si O O O Si O O O O O Si Si O O O Si O O O O Si O O Si O O O O O Si O Si O Si Si Si O O O O Hf O O O Hf Hf O Hf O Hf Hf O O Hf O O O O Hf O O O O Hf Hf O O O Hf O O Hf O O O O Hf O Hf Hf O O Hf Hf Hf O O O O O O O O O Hf O O Hf Hf Hf Hf O O O O Hf O O O O O O Mg O Sr O Sr Mg O Mg O O Sr Sr Mg O", "tags": "0001010110010101001110110111000101111000000100001001010101111010110001011212121111122222121211121222222211212221121212112122121111212212112221111111111111111111", "positions_angstrom": [[7.743, 0.365, 5.785], [9.655, 6.299, 8.404], [7.18, 1.645, 6.66], [0.131, 6.533, 11.088], [1.966, 5.513, 5.987], [2.762, 3.887, 9.943], [10.245, 7.582, 7.619], [1.856, 9.011, 10.45], [0.843, 10.201, 10.934], [6.762, 8.245, 5.59], [7.498, 1.3, 8.238], [9.34, 1.402, 10.504], [8.402, 5.485, 7.753], [7.008, 2.054, 11.665], [0.429, 5.288, 8.325], [8.967, 10.333, 14.296], [3.124, 0.401, 7.011], [3.268, 7.054, 7.749], [2.301, 5.188, 13.682], [1.765, 3.814, 11.194], [4.956, 7.242, 12.407], [9.973, 4.476, 6.033], [5.546, 6.183, 11.259], [7.031, 6.459, 10.867], [5.882, 6.712, 7.578], [5.731, 5.589, 16.711], [1.14, 7.574, 10.437], [7.314, 10.243, 10.355], [1.796, 0.036, 7.881], [5.55, 1.588, 6.461], [4.544, 6.226, 8.336], [0.718, 4.968, 14.104], [3.195, 3.532, 8.428], [9.413, 6.477, 9.984], [9.809, 5.78, 13.721], [8.788, 4.766, 13.059], [5.476, 3.997, 16.52], [1.057, 1.199, 8.776], [6.973, 10.341, 8.787], [4.412, 6.795, 5.451], [4.245, 4.676, 7.954], [9.366, 8.758, 5.599], [4.045, 2.17, 8.536], [5.524, 4.622, 11.824], [7.913, 9.271, 6.18], [8.308, 4.665, 6.356], [7.144, 5.593, 5.552], [2.264, 9.379, 8.927], [2.61, 3.993, 12.574], [2.872, 6.86, 6.172], [5.365, 10.351, 8.429], [4.556, 6.381, 9.936], [7.734, 9.245, 7.828], [8.613, 0.08, 12.699], [6.051, 6.814, 5.966], [1.097, 2.344, 11.202], [7.751, 3.126, 6.33], [8.031, 0.834, 11.375], [0.082, 9.941, 14.671], [3.07, 8.849, 11.479], [10.174, 6.926, 12.58], [1.903, 3.441, 7.416], [5.957, 6.343, 15.331], [0.908, 4.65, 6.893], [0.64, 4.977, 11.125], [3.502, 7.888, 12.732], [0.64, 10.018, 6.91], [0.274, 8.526, 6.419], [4.538, 0.976, 7.578], [0.441, 1.148, 10.318], [1.712, 7.989, 5.781], [8.531, 1.101, 15.161], [1.53, 7.501, 15.887], [2.167, 5.821, 21.728], [9.198, 2.239, 19.378], [10.14, 2.326, 21.521], [9.048, 0.109, 19.433], [2.168, 9.322, 21.731], [2.216, 5.738, 16.825], [0.255, 5.853, 19.396], [1.056, 9.686, 17.197], [7.499, 5.654, 19.507], [3.79, 8.763, 19.111], [3.633, 9.32, 23.128], [6.298, 0.578, 22.026], [7.413, 2.329, 21.729], [4.885, 5.827, 21.544], [6.298, 7.576, 22.026], [6.179, 4.201, 19.967], [4.928, 0.574, 23.501], [3.111, 5.006, 15.049], [7.744, 4.078, 23.545], [7.677, 9.058, 19.183], [2.369, 6.075, 18.815], [9.104, 4.442, 19.369], [7.41, 9.327, 21.731], [0.107, 2.218, 18.006], [3.633, 2.32, 23.128], [8.89, 2.326, 23.109], [10.182, 7.576, 23.476], [7.742, 0.579, 23.544], [10.139, 5.825, 21.521], [3.632, 5.821, 23.126], [4.885, 9.326, 21.545], [0.869, 7.762, 19.871], [1.975, 2.465, 18.849], [2.485, 7.57, 23.544], [8.783, 7.197, 19.584], [2.485, 4.071, 23.544], [4.929, 7.572, 23.501], [1.053, 0.571, 22.009], [4.933, 2.582, 14.102], [4.136, 2.492, 15.879], [1.053, 4.071, 22.006], [2.556, 1.196, 15.492], [2.485, 0.57, 23.549], [4.13, 6.958, 19.437], [8.89, 5.825, 23.108], [2.368, 9.696, 15.587], [2.448, 3.597, 17.179], [10.184, 4.072, 23.477], [9.252, 8.712, 17.71], [10.181, 0.576, 23.477], [4.929, 4.074, 23.502], [6.199, 7.396, 19.857], [4.886, 2.328, 21.545], [6.48, 9.214, 17.674], [0.224, 5.613, 17.393], [0.312, 9.545, 19.043], [3.959, 9.471, 16.599], [2.168, 2.32, 21.73], [10.071, 8.329, 15.957], [1.053, 7.572, 22.006], [8.889, 9.325, 23.109], [4.826, 10.32, 18.228], [7.412, 5.826, 21.729], [9.38, 6.502, 15.13], [1.193, 4.012, 19.904], [7.743, 7.575, 23.543], [6.298, 4.077, 22.027], [10.138, 9.326, 21.521], [7.538, 2.277, 18.456], [1.234, 0.679, 19.82], [3.86, 1.663, 18.733], [2.489, 6.607, 12.915], [4.474, 6.253, 17.547], [7.358, 2.114, 16.502], [3.505, 8.824, 14.038], [0.076, 2.45, 15.553], [8.332, 8.959, 14.875], [8.013, 4.368, 10.827], [5.214, 2.775, 12.225], [7.152, 5.789, 17.546], [5.731, 2.34, 19.454], [8.458, 3.636, 15.867], [6.199, 0.287, 19.802], [6.743, 4.372, 14.211], [5.893, 8.72, 15.241], [8.903, 5.256, 16.66], [5.48, 1.232, 16.649]]}, "structure_after_r2SCAN": {"cell_angstrom": [10.5, 10.5, 29.0], "elements": "O Si Si Si O O O Si O O O O O O O Si O O Si Si O O Si O O Si O O Si O Si O Si O Si O O O Si O O O O O Si Si O O O Si O O O O Si O O Si O O O O O Si O Si O Si Si Si O O O O Hf O O O Hf Hf O Hf O Hf Hf O O Hf O O O O Hf O O O O Hf Hf O O O Hf O O Hf O O O O Hf O Hf Hf O O Hf Hf Hf O O O O O O O O O Hf O O Hf Hf Hf Hf O O O O Hf O O O O O O Mg O Sr O Sr Mg O Mg O O Sr Sr Mg O", "tags": "0001010110010101001110110111000101111000000100001001010101111010110001011212121111122222121211121222222211212221121212112122121111212212112221111111111111111111", "positions_angstrom": [[7.743, 0.365, 5.785], [9.655, 6.299, 8.404], [7.18, 1.645, 6.66], [0.104, 6.565, 11.081], [1.966, 5.513, 5.987], [2.753, 3.902, 9.922], [10.245, 7.582, 7.619], [1.887, 9.021, 10.453], [0.958, 10.258, 10.986], [6.762, 8.245, 5.59], [7.498, 1.3, 8.238], [9.362, 1.343, 10.456], [8.402, 5.485, 7.753], [7.046, 2.011, 11.622], [0.429, 5.288, 8.325], [9.059, 10.273, 14.222], [3.124, 0.401, 7.011], [3.268, 7.054, 7.749], [2.29, 5.245, 13.612], [1.75, 3.858, 11.165], [4.964, 7.14, 12.388], [9.973, 4.476, 6.033], [5.552, 6.117, 11.219], [7.032, 6.407, 10.815], [5.882, 6.712, 7.578], [5.679, 5.645, 16.58], [1.084, 7.637, 10.436], [7.321, 10.208, 10.341], [1.796, 0.036, 7.881], [5.55, 1.588, 6.461], [4.544, 6.226, 8.336], [0.718, 4.99, 14.052], [3.195, 3.532, 8.428], [9.398, 6.493, 9.968], [9.781, 5.759, 13.674], [8.809, 4.725, 12.965], [5.378, 4.061, 16.434], [1.057, 1.199, 8.776], [6.973, 10.341, 8.787], [4.412, 6.795, 5.451], [4.245, 4.676, 7.954], [9.366, 8.758, 5.599], [4.045, 2.17, 8.536], [5.533, 4.542, 11.715], [7.913, 9.271, 6.18], [8.308, 4.665, 6.356], [7.144, 5.593, 5.552], [2.264, 9.379, 8.927], [2.594, 4.035, 12.532], [2.872, 6.86, 6.172], [5.365, 10.351, 8.429], [4.546, 6.371, 9.925], [7.734, 9.245, 7.828], [8.665, 0.033, 12.638], [6.051, 6.814, 5.966], [1.062, 2.4, 11.172], [7.751, 3.126, 6.33], [8.065, 0.794, 11.344], [0.157, 9.846, 14.532], [3.174, 8.803, 11.372], [10.128, 6.938, 12.565], [1.903, 3.441, 7.416], [5.934, 6.373, 15.192], [0.908, 4.65, 6.893], [0.635, 5.019, 11.076], [3.536, 7.86, 12.662], [0.64, 10.018, 6.91], [0.274, 8.526, 6.419], [4.538, 0.976, 7.578], [0.47, 1.154, 10.322], [1.712, 7.989, 5.781], [8.663, 1.049, 15.087], [1.558, 7.5, 15.72], [2.119, 5.877, 21.557], [9.2, 2.294, 19.227], [10.092, 2.382, 21.35], [9.028, 0.186, 19.282], [2.12, 9.378, 21.56], [2.234, 5.78, 16.702], [0.247, 5.908, 19.243], [1.068, 9.646, 17.073], [7.469, 5.73, 19.363], [3.731, 8.806, 18.963], [3.586, 9.376, 22.957], [6.25, 0.633, 21.856], [7.365, 2.385, 21.558], [4.838, 5.883, 21.373], [6.25, 7.631, 21.856], [6.157, 4.262, 19.794], [4.881, 0.63, 23.33], [3.152, 5.106, 14.938], [7.696, 4.133, 23.374], [7.664, 9.123, 19.052], [2.353, 6.079, 18.691], [9.077, 4.528, 19.118], [7.363, 9.383, 21.561], [0.088, 2.262, 17.827], [3.586, 2.376, 22.958], [8.842, 2.382, 22.938], [10.135, 7.632, 23.305], [7.694, 0.634, 23.373], [10.091, 5.881, 21.35], [3.585, 5.877, 22.955], [4.837, 9.382, 21.374], [0.856, 7.809, 19.709], [1.934, 2.514, 18.686], [2.438, 7.626, 23.374], [8.73, 7.286, 19.469], [2.438, 4.127, 23.373], [4.881, 7.628, 23.331], [1.006, 0.627, 21.838], [4.931, 2.594, 14.038], [4.138, 2.485, 15.82], [1.006, 4.126, 21.836], [2.54, 1.216, 15.374], [2.437, 0.626, 23.378], [4.086, 7.01, 19.308], [8.842, 5.88, 22.938], [2.359, 9.707, 15.454], [2.389, 3.631, 17.0], [10.136, 4.128, 23.306], [9.251, 8.77, 17.599], [10.133, 0.631, 23.306], [4.881, 4.13, 23.332], [6.145, 7.45, 19.698], [4.838, 2.383, 21.375], [6.462, 9.253, 17.548], [0.208, 5.73, 17.243], [0.286, 9.586, 18.906], [3.96, 9.522, 16.457], [2.12, 2.375, 21.56], [10.095, 8.264, 15.888], [1.005, 7.628, 21.836], [8.842, 9.381, 22.938], [4.802, 10.345, 18.101], [7.365, 5.882, 21.559], [9.321, 6.454, 15.068], [1.132, 4.042, 19.736], [7.696, 7.631, 23.372], [6.25, 4.132, 21.856], [10.091, 9.381, 21.35], [7.552, 2.332, 18.307], [1.2, 0.743, 19.654], [3.828, 1.722, 18.494], [2.44, 6.646, 12.804], [4.435, 6.344, 17.401], [7.438, 2.033, 16.362], [3.54, 8.835, 13.928], [0.138, 2.507, 15.408], [8.382, 8.925, 14.803], [8.022, 4.317, 10.767], [5.261, 2.703, 12.181], [7.102, 5.825, 17.406], [5.733, 2.407, 19.238], [8.438, 3.618, 15.723], [6.163, 0.366, 19.642], [6.737, 4.392, 14.137], [5.914, 8.741, 15.146], [8.875, 5.186, 16.627], [5.533, 1.25, 16.525]]}, "run_times": ["melt and quench of 2 cells with the learned potential PET-MAD, 64 runs (160 atoms): 1,977 to 6,755 s each on 4 vCPUs (AMD EPYC, Intel Xeon).", "r²SCAN relaxation, 128 runs (160 atoms): 87 to 1,146 s each on 16 vCPUs (AMD EPYC, Intel Xeon).", "HSE06 single point, 4 runs (160 atoms): 406 to 487 s each on 16 vCPUs (AMD EPYC)."]}